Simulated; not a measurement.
{"material": "amorphous Zn₆₅In₁₄Ge₁₃Si₈ oxide", "family": "amorphous oxide semiconductors", "design": {"base": "Zn", "second": "Ge", "second_percent": 13, "third": "Si", "third_percent": 8, "fourth": "In", "fourth_percent": 14}, "nominal_atomic_percent": {"Ge": 5.7, "In": 6.14, "O": 56.14, "Si": 3.51, "Zn": 28.51}, "method": "The learned potential PET-MAD-S 1.6 cooled 6 melts of about 99 atoms (starting temperature 2500 to 2800 K) at 55 to 61 K/ps, with its pressure corrected to DFT's, to 45% of their starting temperature, and then to 300 K in a few ps. r²SCAN+rVV10 then relaxed each glass's atoms and volume at 0 K. Springs kept the hot anions from pairing. So fast a quench leaves more disorder than a real glass has, and the composition may really crystallise or unmix. VASP then calculated the cells in r²SCAN+rVV10 at one k-point, without spin. A cell counts as relaxed if no force is over 0.15 eV/Å. A learned potential proposes how the ions follow a strain or a field, and directions in which it slides are pinned. That can leave one cell's modulus a fifth too high. The moduli are Voigt's averages, an upper bound. Neighbours are counted within 1.32 times the cation's usual distance to its three nearest anions, and their means are over the cations. The mean bond length averages each kind of bond's median. The formation energy is from the elements' crystals and molecules, whose runs had their own cutoff and k-meshes, with no correction. The electrons' responses are plain r²SCAN's. ε∞ is from our DFT code, by perturbation theory on a 3×3×3 mesh, with the cells as VASP had relaxed them. The ions' part of κ is VASP's, with Born charges from a finite field at one k-point. The spectrum is VASP's, of independent electrons on a 3×3×3 mesh, with the empty bands raised by HSE06's shift. Tauc's line is fitted where α is 30,000 to 200,000 per cm, and no gap is given where it ends well below the cells' lowest transitions. The index is at 633 nm, from our DFT code's ε∞, with that spectrum's dispersion.", "check_against_measurements": {"summary": "Against measurements on dense films and bulk glasses of oxides and oxynitrides, this method's mean error, and its root-mean-square error in a change, were: density 1% low and 5% (45 cases); Young's modulus 18% low and 21% (29 cases); index 1% high and 3% (34 cases); dielectric constant κ 3% low and 37% (76 cases); Tauc gap 13% low and 23% (31 cases, and 1 with no value). Over amorphous materials of all sorts, they were 1% high and 2% for 50 bond lengths, and 1% high and 13% for 53 coordination numbers. No formation energy or thermal conductivity was compared. Those cases had ε∞ from VASP's finite field at one k-point, so the index and κ with our DFT code's ε∞ haven't been compared with measurements.", "properties": {"density": {"bar": "met", "least_change_taken_as_resolved": "12%"}, "Young's modulus": {"bar": "missed, with an error in a change of 21% (23% among films), against a bar of 11% and 64% for predicting no change", "least_change_taken_as_resolved": "26%"}, "refractive index": {"bar": "missed, with an error in a change of 4.1% among films, against a bar of 3.5% and 19% for predicting no change", "least_change_taken_as_resolved": "7%"}, "dielectric constant κ": {"bar": "missed, with an error in a change of 37% (45% among films), against a bar of 15% and 90% for predicting no change", "least_change_taken_as_resolved": "57%"}, "mean bond length": {"bar": "missed, with an error in a change of 2.7% among films, against a bar of 2% and 22% for predicting no change", "least_change_taken_as_resolved": "4%"}, "mean coordination number": {"bar": "missed, with an error in a change of 13% (15% among films), against a bar of 10% and 69% for predicting no change", "least_change_taken_as_resolved": "17%"}}}, "density_g_per_cm3": {"mean": 5.376, "standard_error": 0.02, "cells": 6}, "youngs_modulus_gpa": {"mean": 94.63, "standard_error": 1.336, "cells": 6}, "refractive_index": {"mean": 2.002, "standard_error": 0.003, "cells": 4}, "static_dielectric_constant": {"mean": 12.546, "standard_error": 0.723, "cells": 4}, "mean_coordination": {"mean": 4.419, "standard_error": 0.03, "cells": 6}, "mean_bond_length_angstrom": {"mean": 1.963, "standard_error": 0.002, "cells": 6}, "formation_energy_ev_per_atom": {"mean": -1.786, "standard_error": 0.011, "cells": 6}, "reuss_lower_bound_on_youngs_modulus_gpa": 88.129, "neighbours": {"Ge": {"O": {"number": 4.294, "median_distance_angstrom": 1.77}}, "In": {"O": {"number": 5.444, "median_distance_angstrom": 2.155}}, "O": {"Ge": {"number": 0.438, "median_distance_angstrom": 1.77}, "In": {"number": 0.589, "median_distance_angstrom": 2.155}, "Si": {"number": 0.252, "median_distance_angstrom": 1.634}, "Zn": {"number": 2.171, "median_distance_angstrom": 1.989}}, "Si": {"O": {"number": 4.0, "median_distance_angstrom": 1.634}}, "Zn": {"O": {"number": 4.278, "median_distance_angstrom": 1.989}}}, "notes_on_the_results": {"remarks": ["HSE06's highest filled and lowest empty levels at Γ, which may be a defect's, lie 2.48, 2.72, 2.47, 2.93 eV apart in the cells. It puts the six levels on each side of the gap 1.27 eV further apart, on average, than r²SCAN does.", "No Tauc gap is given, since the fitted line ends below the cells' lowest transitions.", "The cells' own indices are 2.009, 1.998, 2.002, 1.998, and those cells' mean density is 5.388 g/cm³."]}, "run_times": ["r²SCAN response to a field in our DFT code, 4 runs (98 atoms): 25 to 29 s each on one H100."]}